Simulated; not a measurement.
{"formula": "AgAlTe2", "space_group": "I-42d", "property": "relaxed structure and ground state", "method": {"name": "revPBE", "program": "dft", "in_general": "The crystal is relaxed with density functional theory in a plane-wave PAW code, using revPBE, a GGA functional, with spin. DFT starts from a learned potential's guess (PET-MAD or PET-OMat) where that lies near the starting structure, and from the starting structure too where the guess goes far. A few collinear magnetic orders are tried wherever a moment survives, and the relaxation keeps the starting symmetry unless such an order lowers it. All this is at 0 K, for perfectly ordered crystals, without zero-point energy, spin–orbit coupling, a Hubbard U or long-range dispersion forces.", "caveats": ["Spin–orbit coupling, which is left out, may narrow this gap. In our tests on 257 tellurides, pooled over methods from PBE and r²SCAN to hybrids and G₀W₀, it took 0.2 eV off the gap in the median, and up to 0.6."]}, "structure": {"cell": {"a": 6.487, "c": 12.295}, "sites": [["Ag", "4a", 0, 0, 0], ["Al", "4b", 0, 0, 0.5], ["Te", "8d", 0.2731, 0.25, 0.125]], "relaxed_in": "revPBE", "starting_structure": "a measured one from the Crystallography Open Database", "before_relaxation": {"space_group": "I-42d", "cell": {"a": 6.296, "c": 11.83}, "sites": [["Ag", "4a", 0, 0, 0], ["Al", "4b", 0, 0, 0.5], ["Te", "8d", 0.26, 0.25, 0.125]]}}, "values": {"volume_Å3_per_atom": 32.33, "density_g_per_cm3": 5.01, "formation_energy_eV_per_atom": -0.385, "band_gap_eV": 1.06, "least_direct_gap_eV": 1.06, "magnetic_order": "none"}, "measured": ["Measured at an unlisted temperature: a = 6.296 Å and c = 11.830 Å (Hahn et al., Zeitschrift für anorganische und allgemeine Chemie, 1953; COD 1509169). The relaxed volume is 10.3% larger. In the measured cell, the relaxed fractional coordinates put every atom within 0.09 Å of its measured place."], "notes_on_the_results": {"notes": ["Relaxed AgAlTe₂: space group I-42d, 8 atoms in the primitive cell, 32.33 Å³ per atom, 5.01 g/cm³", "Neighbours: Ag has 4 Te at 2.85 Å [AgTe₄ tetrahedron, angles 107 to 115°]. Al has 4 Te at 2.68 Å [AlTe₄ tetrahedron]. Te has 2 Al at 2.68 Å and 2 Ag at 2.85 Å.", "Formation energy: −0.385 eV per atom, from fcc Ag (space group Fm-3m), fcc Al (space group Fm-3m) and trigonal Te (space group P3_121).", "Magnetism: no moments survive from a start with parallel spins.", "Band gap (revPBE): 1.06 eV, direct, at Γ. Spin–orbit coupling, which is left out, may narrow this gap. In our tests on 257 tellurides, pooled over methods from PBE and r²SCAN to hybrids and G₀W₀, it took 0.2 eV off the gap in the median, and up to 0.6."]}, "run_times": {"this_calculation": ["revPBE single point, 2 runs (8 atoms): 7 s (147 k-points) and 8 s (36 k-points, spin-polarised) on 4 vCPUs.", "revPBE relaxation (8 atoms, 36 k-points, 5 steps): 11 s on 4 vCPUs (Intel Xeon).", "revPBE single point with band energies, 2 runs (8 atoms, 32 k-points): 4 s (bands at 3 k-points) and 12 s (bands at 39 k-points) on 4 vCPUs.", "Together these used 2.8 vCPU-minutes."]}}